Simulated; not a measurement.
{"reaction": "GaF3(OMe2) → GaF3 + Me2O", "what": "Loss of OMe2 from (dimethyl ether)trifluorogallium as a neutral molecule, in the gas", "ligands": {"OMe2": "dimethyl ether"}, "about": "Each species is calculated as one uncharged molecule in vacuum, in its lowest form found, whatever its form in a real solid, liquid or vapour. Molecules are chosen to fill series, and some have never been made.", "series": ["Loss of OMe2 from MF3(OMe2) as a neutral molecule, in the gas", "Loss of L from GaF3L as a neutral molecule, in the gas", "Loss of OMe2 from Ga(OMe2)Z3 as a neutral molecule, in the gas"], "method": {"program": "The DFT code, in Gaussian basis sets, with all electrons and scalar relativity (X2C).", "structures": "Shapes, conformers and spins were searched with the learned potential OrbMol-v2. The lowest few of each spin were then relaxed in PBE0-D3(BJ), which also gave the harmonic vibrations. That used x2c-TZVPPall on C and H, and the energies' basis on other atoms.", "energies": "Single points on those structures, each with a search for lower electronic states, in x2c-TZVPPall (quadruple zeta from K on) with added diffuse functions, and with no counterpoise correction. Open shells are unrestricted, and so is a singlet where that lowers it. Each species has the spin that is lowest in ωB97M-V, which is the main method. ωB97M(2) is a double hybrid.", "CCSD(T)": "On restricted Hartree–Fock orbitals, in x2c-TZVPPall, plus MP2's change on going to x2c-QZVPPall with added diffuse functions. Hf to Hg instead have cc-pwCVTZ-PP and cc-pwCVQZ-PP, with core potentials. The valence is correlated, with any shells just under it, and the rest is frozen. It isn't extrapolated to a complete basis.", "thermal_terms": "An ideal gas at 1 bar, of rigid rotors with PBE0-D3(BJ)'s unscaled harmonic vibrations. The entropy of modes under about 100 cm⁻¹ is damped by Grimme's formula. Only one conformer counts, so entropies and free energies of floppy molecules are rough. All the methods share these terms, and the spin–orbit shift.", "charges_and_bond_orders": "Intrinsic charges and spin populations come from the DFT code's own form of intrinsic atomic orbitals, and bond orders are Wiberg–Mayer indices in similar orbitals.", "spin_orbit_coupling": "Only degenerate radicals' first-order lowering is counted, from their PBE0 orbitals, or for a free atom from the DFT code's built-in PBE atom."}, "check_against_measurements": "On 25 measured binding enthalpies of neutral ligands (mostly CO on transition metals, and amines and ethers on group 13), ωB97M-V is off by a mean of 13 kJ/mol (12%), and misses the marks that were set beforehand. Its changes between like molecules are 52% off, and 23 of the 27 clear ones have the right sign. The other methods' mean errors are PBE0-D3(BJ) 14% (a miss), r²SCAN-D4 17% (a miss), ωB97M(2) 27% (a miss), CCSD(T) 9.9% on 18. CCSD(T)'s leaves out 2 cases with a free Cu atom or opposed spins, withheld by a rule made after this check showed that such values can be far off.", "check_of_the_search": "Of 139 random reactions that were searched again, with 2.5 times the effort and other random starts, 0 of 263 species and 2 of 32 saddles came out over 4 kJ/mol lower. The largest fall in a barrier was 41 kJ/mol (13%). The reaction enthalpies moved by a mean of 0.1 kJ/mol (0.04%). That leaves out 1 whose repeat hadn't ended.", "products_less_reactants": {"enthalpy_at_298_K_kJ_per_mol": {"ωB97M-V": 124.7, "PBE0-D3(BJ)": 117.6, "r²SCAN-D4": 125.9, "ωB97M(2)": 126.1, "CCSD(T)": 130.5}, "agreement": "The 5 values agree on its sign. They span 13 kJ/mol, or 10% of ωB97M-V's.", "its_parts_kJ_per_mol": {"ωB97M-V electronic energy": 132.2, "spin–orbit shift": 0.0, "PBE0-D3(BJ) zero-point energy": -7.1, "heating to 298 K": -0.5}, "PBE0-D3(BJ)_entropy_at_298_K_J_per_mol_K": 143, "ωB97M-V_Gibbs_energy_at_1_bar_kJ_per_mol": {"298 K": 82, "500 K": 51, "700 K": 22}, "D3(BJ)_dispersion's_part_of_PBE0's_value_kJ_per_mol": 9.6}, "the_broken_bond_in_PBE0-D3(BJ)": {"ligand": "OMe2", "distances_Å": {"Ga–O": 1.998}, "bond_order": 0.37, "relaxed_force_constant_N_per_m": 125, "ligand's_intrinsic_charge_e": 0.24, "ligand's_Bader_charge_e": 0.11, "electronic_energy_to_part_the_unrelaxed_fragments_kJ_per_mol": 152, "their_relaxation_afterwards_kJ_per_mol": {"the rest": -21, "the ligand": -5}}, "ceilings_on_the_rate": {"method": "A rough ceiling, as no path was searched: the equilibrium constant, times the rate at which the two products would rejoin if every collision of hard spheres 5 Å across did so, and at most kT/h. A barrier to rejoining, a change of spin or the need to line up makes the real rate lower, perhaps by powers of ten. It's the forward rate alone, in the high-pressure limit, so a small molecule at a reactor's pressure can be far slower, and a surface far faster. The rates aren't checked against measurements, and an error of 10 kJ/mol changes one 8-fold at 300 °C. The methods share their entropies, whose error can be tenfold too, and isn't in the spread.", "200 °C": {"log10_of_the_rate_per_s": {"ωB97M-V": 3.7, "PBE0-D3(BJ)": 4.5, "r²SCAN-D4": 3.6, "ωB97M(2)": 3.5, "CCSD(T)": 3.1}, "spread_across_methods_in_powers_of_ten": 1.4, "in_ωB97M-V": {"set_by": "the products' parting", "ΔH_kJ_per_mol": 122, "log10_of_the_prefactor_of_exp(−ΔH/RT)_per_s": 17.2}}, "300 °C": {"log10_of_the_rate_per_s": {"ωB97M-V": 6.1, "PBE0-D3(BJ)": 6.7, "r²SCAN-D4": 6.0, "ωB97M(2)": 6.0, "CCSD(T)": 5.6}, "spread_across_methods_in_powers_of_ten": 1.2, "in_ωB97M-V": {"set_by": "the products' parting", "ΔH_kJ_per_mol": 120, "log10_of_the_prefactor_of_exp(−ΔH/RT)_per_s": 17.0}}, "400 °C": {"log10_of_the_rate_per_s": {"ωB97M-V": 7.8, "PBE0-D3(BJ)": 8.3, "r²SCAN-D4": 7.7, "ωB97M(2)": 7.6, "CCSD(T)": 7.3}, "spread_across_methods_in_powers_of_ten": 1.0, "in_ωB97M-V": {"set_by": "the products' parting", "ΔH_kJ_per_mol": 119, "log10_of_the_prefactor_of_exp(−ΔH/RT)_per_s": 17.0}}}, "species": [{"species": "GaF3(OMe2)", "name": "(dimethyl ether)trifluorogallium", "formula": "C2H6F3GaO", "spin": "singlet", "starts_relaxed": {"by the learned potential": 32, "by DFT, until clearly higher": 1}, "in_PBE0-D3(BJ)": {"bonds_to_the_centre": [{"ligand": "F", "count": 3, "distances_Å": {"Ga–F": 1.746}, "bond_order": 0.66, "relaxed_force_constant_N_per_m": 398, "ligand's_intrinsic_charge_e": -0.58}, {"ligand": "OMe2", "count": 1, "distances_Å": {"Ga–O": 1.998}, "bond_order": 0.37, "relaxed_force_constant_N_per_m": 125, "ligand's_intrinsic_charge_e": 0.24}], "angles_degrees": {"F–Ga–F": [116, 120], "F–Ga–O": [99, 100]}, "centre's_charge_e": {"intrinsic": 1.49, "Bader": 2.1}, "dipole_moment_D": 5.91, "highest_filled_level_eV": -9.82, "orbital_gap_eV": 9.02, "zero_point_energy_kJ_per_mol": 233.2, "entropy_at_298_K_J_per_mol_K": 413, "strongest_harmonic_infrared_bands_[cm⁻¹,km/mol]": [[210, 53], [698, 104], [710, 104], [931, 78], [1100, 90]], "atoms_Å": "Ga 0.000 0.000 0.000; F 1.294 -1.161 -0.162; F -0.423 0.882 -1.440; F -1.226 -0.379 1.176; C 1.329 1.154 2.344; O 0.964 1.443 0.991; C 1.968 2.155 0.264; H 1.519 2.094 2.863; H 2.217 0.520 2.364; H 0.485 0.639 2.795; H 1.569 2.337 -0.731; H 2.881 1.559 0.204; H 2.163 3.101 0.771"}}, {"species": "GaF3", "name": "gallium trifluoride", "formula": "F3Ga", "spin": "singlet", "starts_relaxed": {"by the learned potential": 16, "by DFT, until clearly higher": 3}, "in_PBE0-D3(BJ)": {"bonds_to_the_centre": [{"ligand": "F", "count": 3, "distances_Å": {"Ga–F": 1.715}, "bond_order": 0.74, "relaxed_force_constant_N_per_m": 473, "ligand's_intrinsic_charge_e": -0.54}], "angles_degrees": {"F–Ga–F": [120]}, "centre's_charge_e": {"intrinsic": 1.61, "Bader": 2.08}, "dipole_moment_D": 0.01, "highest_filled_level_eV": -11.87, "orbital_gap_eV": 9.35, "zero_point_energy_kJ_per_mol": 16.5, "entropy_at_298_K_J_per_mol_K": 292, "strongest_harmonic_infrared_bands_[cm⁻¹,km/mol]": [[185, 59], [200, 58], [757, 224]], "atoms_Å": "Ga 0.000 0.000 0.000; F 0.340 1.024 -1.333; F 1.216 -0.320 1.166; F -1.557 -0.701 0.165"}}, {"species": "Me2O", "name": "dimethyl ether", "formula": "C2H6O", "smiles": "COC", "spin": "singlet"}], "run_times": ["search over shapes, conformers and spins, with the learned potential OrbMol-v2, 3 runs (4 to 13 atoms): 13 to 89 s each on 4 vCPUs (AMD EPYC).", "PBE0-D3(BJ) relaxations and vibrations, in the DFT code (13 atoms): 142 s on 8 vCPUs (AMD EPYC).", "single points in four functionals, with PBE0's charges and bond orders, in the DFT code (13 atoms): 67 s on 8 vCPUs (AMD EPYC).", "PBE0-D3(BJ) relaxations and vibrations, in the DFT code, 2 runs (4 to 9 atoms): 11 to 49 s each on 4 vCPUs (AMD EPYC).", "single points in four functionals, with PBE0's charges and bond orders, in the DFT code, 2 runs (4 to 9 atoms): 14 to 22 s each on 4 vCPUs (AMD EPYC).", "CCSD(T) in a triple-zeta basis, and MP2 in a quadruple-zeta one, in the DFT code (13 atoms): 157 s on 16 vCPUs (AMD EPYC).", "CCSD(T) in a triple-zeta basis, and MP2 in a quadruple-zeta one, in the DFT code, 2 runs (4 to 9 atoms): 7 to 9 s each on 8 vCPUs (AMD EPYC).", "PBE0-D3(BJ) single points of the two unrelaxed fragments, in the DFT code (4 atoms): 7 s on 4 vCPUs (AMD EPYC)."]}